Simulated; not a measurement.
{"formula": "TiV2PdN", "space_group": "P4/mmm", "property": "magnetic moments under pressure", "method": {"name": "r²SCAN, from cells of slightly less and more volume with the shape and atoms relaxed, at 0 K", "program": "dft", "known_error": "In our tests of r²SCAN on three strongly magnetic metals, the net moment's fall with pressure was within 12% of the measured one in two of them, but three times too small in YFe₂, and in 29 crystals whose d ln m/d ln V was 1 or more, another meta-GGA found no magnetic order in half, and typically differed by a factor of two in the rest."}, "notes": ["r²SCAN can give V, Cr or Mn moments that are too large, or that the real metal lacks, and may then make it far too soft. In one test, on ten metals in which a third or more of the atoms were of those elements and had at least 1 μB, three bulk moduli were 24 to 43% below the measured ones, and the rest within 18%.", "The remaining notes are on the crystal's structure and ground state.", "r²SCAN can give a metal moments that are too large, or that the real one lacks, and can choose the wrong order."], "caution": "The crystal's structure or ground state is in some doubt; see the notes after the results.", "values": {"log_moment_slope_with_log_volume": 1.8, "hydrostatic_bulk_modulus_GPa": 198}, "structure": {"cell": {"a": 3.936, "c": 4.138}, "sites": [["Ti", "1a", 0, 0, 0], ["V", "2e", 0, 0.5, 0.5], ["Pd", "1c", 0.5, 0.5, 0], ["N", "1b", 0, 0, 0.5]], "relaxed_in": "r²SCAN", "starting_structure": "a calculated one from the Alexandria database"}, "ground_state": {"method": "r²SCAN", "program": "dft", "energy_above_hull_meV_per_atom": 37, "magnetic_order": "antiferromagnetic"}, "notes_on_the_results": {"notes": ["With 2% less and more volume (steps of 0.02 in ln V), and the shape and atoms relaxed, in the same magnetic order, the pressure changes by +4.15 and −3.78 GPa, which is a bulk modulus of 198 GPa. Each 1% of volume changes a by 0.34% and c by 0.33%.", "The integral of the spin density's size, which is 0.69 μB per atom, changes by −3.60% when squeezed and by +3.60% when stretched, so d ln m/d ln V is 1.80.", "The remaining notes are on the crystal's structure and ground state.", "In its magnetic order, a distortion shifts atoms by up to 0.02 Å, which is averaged out in the structure that is given."]}, "run_times": {"this_property": ["r²SCAN relaxation in a fixed cell, 5 runs (20 atoms, 350 k-points, spin-polarised): from 38 s (1 step) to 2.0 min (3 steps) on 16 vCPUs (Intel Xeon), summing to 7.2 min."]}}